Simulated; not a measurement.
{"formula": "SrCe2PN5", "space_group": "I4/mcm", "property": "relaxed structure and formation energy", "method": {"name": "r²SCAN", "program": "dft", "known_error": "On compounds other than oxides and halides in our tests, it missed measured formation enthalpies by 0.06 eV per atom and volumes by 1.6% on average. Its competing phases and elements may have used any of our builds. Put on one zero, their energies agreed within 0.13 meV per atom in nine of ten, but about one magnetic run in fifty ended in another state."}, "notes": ["A learned potential took the relaxation's first steps, and DFT finished it. No distortion of lower symmetry was looked for, except any that an order of spins or orbitals brings, so the crystal may be unstable against one.", "The hull is built from a list of measured and predicted phases of these elements, in the same method. Most of those were relaxed by a learned potential and then loosely by DFT, which in a few left the potential's cell as it was.", "A label such as N1 counts that element's sites, in the structure's order.", "The formation energy is relative to fcc Sr (ferromagnetic in r²SCAN, unlike the real metal; the moments lower that metal by about 8 meV per Sr atom), fcc Ce, black P (measured enthalpies usually start from red P or else from white P, which lies higher) and N₂ molecules.", "Our list of phases has no other structure of this formula, so none was compared."], "caution": "Some of these results are doubtful; see the notes after them.", "structure": {"cell": {"a": 6.705, "c": 10.71}, "sites": [["Sr", "4a", 0, 0, 0.25], ["Ce", "8h", 0.1874, 0.6874, 0], ["P", "4b", 0, 0.5, 0.25], ["N", "4c", 0, 0, 0], ["N", "16l", 0.1323, 0.6323, 0.351]], "relaxed_in": "r²SCAN", "before_relaxation": {"source": "a calculated one from the Alexandria database", "space_group": "I4/mcm", "cell": {"a": 6.73, "c": 10.778}, "sites": [["Sr", "4a", 0, 0, 0.25], ["Ce", "8h", 0.188, 0.688, 0], ["P", "4b", 0, 0.5, 0.25], ["N", "4c", 0, 0, 0], ["N", "16l", 0.1325, 0.6325, 0.3511]]}}, "values": {"formation_energy_eV_per_atom": -1.411, "energy_above_hull_meV_per_atom": 0, "cohesive_energy_eV_per_atom": 5.53, "band_gap_eV": 0.61, "gap_is_direct": false, "least_direct_gap_eV": 0.76, "density_g_per_cm3": 6.47, "volume_Å3_per_atom": 13.38, "magnetic_order": "none", "dimensions_of_bonding": 3, "is_polar": false, "nearest_neighbours_Å": {"P–N": 1.66, "Ce–N": 2.34, "Sr–N": 2.68}, "neighbours": {"Sr": "10 N (2 at 2.68 and 8 at 2.83 Å)", "Ce": "8 N (2 at 2.34, 2 at 2.44 and 4 at 2.70 Å)", "P": "4 N at 1.66 Å", "N1": "4 Ce at 2.44 Å and 2 Sr at 2.68 Å", "N2": "1 P at 1.66 Å, 3 Ce (1 at 2.34 and 2 at 2.70 Å) and 2 Sr at 2.83 Å"}, "shortest_distances_of_other_pairs_Å": {"Ce–Ce": 3.46, "Sr–Ce": 3.63}, "lowest_mixture_of_other_formulas": [{"formula": "Ce2PN4", "space_group": "Pnma", "share_of_atoms": 0.389, "formation_energy_eV_per_atom": -1.49, "structure_is_by_analogy": true}, {"formula": "Sr2PN3", "space_group": "Cmce", "share_of_atoms": 0.333, "formation_energy_eV_per_atom": -1.204, "structure_is_by_analogy": true}, {"formula": "Ce3N4", "space_group": "R-3m", "share_of_atoms": 0.259, "formation_energy_eV_per_atom": -1.582, "structure_is_by_analogy": true}, {"formula": "N2", "space_group": "Pa-3", "share_of_atoms": 0.018, "formation_energy_eV_per_atom": -0.016, "structure_is_from": "the Materials Project"}], "energy_above_that_mixture_meV_per_atom": -20}, "notes_on_the_results": {"notes": ["With a gap as narrow as this crystal's, r²SCAN can put the wrong valley lowest, as it does in Ge.", "Through its 10 N, Sr shares faces with 8 Ce, edges with 4 Sr and 4 P, and corners with 2 Sr and 8 Ce. Through its 8 N, Ce shares faces with 4 Sr and 5 Ce, edges with 2 P, and corners with 4 Sr, 2 Ce and 2 P. Through its 4 N, P shares edges with 4 Sr and 4 Ce, and corners with 4 Ce.", "The relaxed crystal is itself among the listed phases, one from Alexandria.", "No moments survive from a start with parallel spins.", "The band gap is indirect, from the zone-boundary point k = (0, 0, 1) to Γ. The least direct gap lies at the zone-boundary point k = (0, 0, 1). Here k is in the reciprocal axes of the conventional cell.", "At its size, the gap in r²SCAN is typically 20 to 40% too narrow, by our tests, and can be under half the real one."]}, "run_times": {"relaxation_and_ground_state": ["The learned potential PET-MAD, first guess at the structure, which DFT may not use (18 atoms): 12 s on 4 vCPUs (AMD EPYC).", "r²SCAN single point, 3 runs (18 atoms): from 11 s (6×6×6 k-mesh) to 21 s (200 k-points) on 4 vCPUs, summing to 44 s.", "r²SCAN relaxation (18 atoms, 75 k-points, 6 steps): 13 s on 4 vCPUs (AMD EPYC).", "r²SCAN single point with band energies (18 atoms, 5×5×5 k-mesh, bands at 59 k-points): 12 s on 16 vCPUs (AMD EPYC).", "r²SCAN single point with band energies (18 atoms, 5×5×5 k-mesh, bands at 6 k-points): 17 s on 4 vCPUs (Intel Xeon).", "Together these used 8.9 vCPU-minutes."]}}